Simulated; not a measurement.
{"formula": "LaNp4O12", "space_group": "C2/m", "property": "magnetic ground state among collinear orders", "method": {"name": "r²SCAN", "program": "dft", "known_error": "On compounds of Ce, Yb and the actinides in our tests, it told rightly whether a magnet has a net moment or is an antiferromagnet in 29 of 41, and gave moments to 30 of 43 that have no magnetic order."}, "notes": ["The moments are spins alone, and a site's is that within a sphere whose radius is about 0.4 of its atom's shortest bond.", "A label such as Np3 counts that element's sites, in the structure's order.", "The values with spin–orbit coupling rest on a further run, with no atom moved and the spins started along c. All the others leave it out. A small change in an actinide's spin doesn't show that the coupling matters little.", "The polarisation is averaged over about 0.1 eV.", "A partly filled 5f shell has several states in r²SCAN, and a calculation can end in one that is up to 0.1 eV per atom above the lowest, with another gap and another ranking of the magnetic orders. An order of the 5f electrons can distort a crystal far more here than it really does: in our tests it strained a cubic one by 3.5%.", "The moments on neptunium are the spins alone, without the orbital moment, which opposes the spin and is usually as large or larger. The real moments on neptunium, and their order, may be quite different, or they may vanish.", "r²SCAN can give a metal moments that are too large, or that the real one lacks, and can choose the wrong order."], "caution": "Some of these results are doubtful; see the notes after them.", "structure": {"cell": {"a": 8.266, "b": 11.773, "c": 7.161, "beta": 122.89}, "sites": [["La", "2a", 0, 0, 0], ["Np", "2c", 0, 0, 0.5], ["Np", "2d", 0, 0.5, 0.5], ["Np", "4e", 0.25, 0.25, 0], ["O", "4g", 0, 0.2802, 0], ["O", "4i", 0.3029, 0, 0.5573], ["O", "8j", 0.0672, 0.1155, 0.75], ["O", "8j", 0.1971, 0.377, 0.7893]], "relaxed_in": "r²SCAN", "starting_structure": "a calculated one from the Alexandria database"}, "values": {"magnetic_order": "ferromagnetic", "kind_of_order_is_decided_in_this_method": false, "net_moment_μB_per_formula_unit": 7.0, "magnetisation_T": 0.28, "site_moments_μB": {"Np3": 1.4, "Np2": 1.6, "Np1": 1.78, "O1": -0.1, "O2": -0.09, "O4": -0.07, "O3": -0.07}, "spin_polarisation_at_fermi_level_percent": 100, "whole_band_gap_of_the_insulating_spin_eV": 2.71, "with_spin_orbit": {"sizes_of_spin_moments_μB": {"Np": {"from": 1.27, "to": 1.66}}, "net_spin_moment_μB_per_formula_unit": 6.52}, "without_it_on_the_same_k_points": {"sizes_of_spin_moments_μB": {"Np": {"from": 1.4, "to": 1.78}}, "net_spin_moment_μB_per_formula_unit": 7.0}, "list_of_orders_from_another_structure_or_filling": [{"order": "spins opposed in none of the Np–Np pairs at 4.10 Å and half at 4.18 Å", "energy_meV_per_magnetic_atom": -27}, {"order": "spins opposed in half of the Np–Np pairs at 4.10 Å and half at 4.18 Å", "energy_meV_per_magnetic_atom": -22}, {"order": "spins opposed in all of the Np–Np pairs at 4.10 Å and half at 4.18 Å", "energy_meV_per_magnetic_atom": -21}, {"order": "spins opposed in none of the Np–Np pairs at 4.10 Å and all at 4.18 Å", "energy_meV_per_magnetic_atom": -11.1}, {"order": "parallel spins", "energy_meV_per_magnetic_atom": 0}, {"order": "spins opposed in all of the Np–Np pairs at 4.10 Å and all at 4.18 Å", "energy_meV_per_magnetic_atom": 44}]}, "ground_state": {"method": "r²SCAN", "program": "dft", "energy_above_hull_meV_per_atom": 73}, "notes_on_the_results": {"notes": ["By their coarse meshes of k-points, the list's energies can be several meV off.", "The crystal's relaxation began in space group I4/mmm with 17 atoms in the primitive cell, and didn't keep that symmetry.", "The magnetic order is undecided, since an order that lay near or below parallel spins in rougher runs has no final run on this structure. The values are for the lowest that has one. The pairs that O bridges at over 140° are Np–O–Np at 4.13 Å (160 to 161°) and 4.21 Å (154°).", "This is the lowest state found from eight collinear starts. The list's distances and energies, per Np, are from rougher runs with fewer k-points, on the structure to which parallel spins first relaxed. With the two compared states relaxed and with the full k-points, the best other state (spins opposed in half of the pairs at 4.10 Å and half at 4.18 Å) lies 6.2 meV per Np higher. The list leaves out further states, from +71 up.", "Parallel spins gain 198 meV per Np by a distortion that changes the crystal's symmetry, to which an opposed order led. Much of that gain may come from another filling of the f orbitals, and not from the atoms' moves.", "Another order, which lay 27 meV per Np below parallel spins in the rougher runs, has no final run on this state's structure. So their lead may be smaller.", "The list is from before parallel spins gained 198 meV per Np, so its differences hold much of that gain, and aren't couplings of the spins.", "It is a half-metal, with its gap in the minority spin. r²SCAN puts the filled 5f levels of neptunium too high and the empty ones too low, which can close a gap, and then makes its magnetic order and spin polarisation unreliable. Such salts are usually insulators, so the real crystal may well have a gap."]}}